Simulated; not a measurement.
{"formula": "Ni2TiAl", "space_group": "Fm-3m", "property": "relaxed structure and ground state", "method": {"name": "r²SCAN+D4", "program": "dft", "in_general": "The crystal is relaxed with density functional theory in a plane-wave PAW code, using r²SCAN+D4, with spin. That is r²SCAN, a meta-GGA functional, with the D4 correction for dispersion forces. DFT starts from a learned potential's guess (PET-MAD or PET-OMat) where that lies near the starting structure, and from the starting structure too where the guess goes far. A few collinear magnetic orders are tried wherever a moment survives, and the relaxation keeps the starting symmetry unless such an order lowers it. All this is at 0 K, for perfectly ordered crystals, without zero-point energy, spin–orbit coupling or a Hubbard U. D4 adds an attraction between pairs of atoms, whose strength goes by their elements, their numbers of neighbours and their estimated charges, and a term for triples. For many elements the pairs' strength can change abruptly with the number of neighbours, which put steps of up to 40 meV per atom in the energies of their measured crystals as we scaled the cells. Such steps turned up with Be, Na, Mg, K, Ca, Cr, Mn, Fe, Co, Ni, Rb, Sr, Tc, Ru, Pd, In, Sn, Cs, Ba, Eu, Re, Os, Tl and Pb, though seldom with some of them. Smaller ones, of up to about 7 meV per atom, also turned up with some of the other elements, most often Mo and W."}, "notes": ["The dispersion term of r²SCAN+D4 can change abruptly with an atom's number of neighbours. As we scaled measured crystals' cells, this put steps of up to 12 meV per atom in the energies of some with Ni. We didn't check this crystal or its elements' references for such a step. One could make its cell and energy wrong."], "structure": {"cell": {"a": 5.832}, "sites": [["Ni", "8c", 0.25, 0.25, 0.25], ["Ti", "4a", 0, 0, 0], ["Al", "4b", 0.5, 0.5, 0.5]], "relaxed_in": "r²SCAN+D4", "starting_structure": "a calculated one from the Materials Project", "before_relaxation": {"space_group": "Fm-3m", "cell": {"a": 5.845}, "sites": [["Ni", "8c", 0.25, 0.25, 0.25], ["Ti", "4a", 0, 0, 0], ["Al", "4b", 0.5, 0.5, 0.5]]}}, "values": {"volume_Å3_per_atom": 12.39, "density_g_per_cm3": 6.44, "formation_energy_eV_per_atom": -0.637, "band_gap_eV": 0.0, "magnetic_order": "none"}, "notes_on_the_results": {"notes": ["Relaxed Ni₂TiAl: space group Fm-3m, 4 atoms in the primitive cell, 12.39 Å³ per atom, 6.44 g/cm³", "Neighbours: Ni has 4 Al at 2.53 Å, 4 Ti at 2.53 Å and 6 Ni at 2.92 Å. Ti has 8 Ni at 2.53 Å and 6 Al at 2.92 Å. Al has 8 Ni at 2.53 Å and 6 Ti at 2.92 Å.", "Formation energy: −0.637 eV per atom, from ferromagnetic fcc Ni (space group Fm-3m), ω-Ti (space group P6/mmm; r²SCAN+D4 puts this form 18 meV per atom lower than hcp Ti) and fcc Al (space group Fm-3m).", "Magnetism: no moments. No lower state came from starting with parallel or opposed spins. The first, coarse run had moments, which died in the relaxation.", "Band gap (r²SCAN+D4): none, so it is a metal. The density of states at the Fermi level, averaged over about 0.1 eV, is 0.83 per eV per atom."]}, "run_times": {"this_calculation": ["r²SCAN+D4 single point, 16 runs: from 4 s (4 atoms, 9×9×9 k-mesh, light settings) to 28 s (8 atoms, 432 k-points, spin-polarised, light settings) on 4 vCPUs, summing to 2.7 min.", "r²SCAN+D4 single point, 2 runs (8 atoms, 2,048 k-points, spin-polarised): 10 to 17 s each on 16 vCPUs.", "r²SCAN+D4 relaxation, 3 runs (4 atoms, 5 steps): from 11 s (9×9×9 k-mesh, spin-polarised) to 13 s (16×16×16 k-mesh) on 4 vCPUs (Intel Xeon), summing to 35 s.", "r²SCAN+D4 single point with band energies (4 atoms, 1,024 k-points, bands at 145 k-points): 9 s on 4 vCPUs (Intel Xeon).", "Together these used 21 vCPU-minutes."]}}